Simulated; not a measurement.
{"formula": "Ba3LaInSe6", "space_group": "R-3c", "property": "lattice thermal conductivity", "of": {"temperature_K": 600}, "method": {"name": "the phonons' Boltzmann equation with three-phonon, four-phonon and isotope scattering, and wave-like tunnelling between branches, on forces from r²SCAN+rVV10", "program": "The DFT code, phono3py 4.13 and FourPhonon 1.3, with our own scripts for the force constants", "known_error": "In our test of r²SCAN near 300 K on 7 crystals with such strongly damped phonons, it was typically a factor of 1.4 from the measured value, and mostly too low."}, "notes": ["The crystal is taken as perfectly ordered, and any mixing of its elements on one kind of site, as in a solid solution, would usually lower the conductivity, and greatly if their masses differ widely.", "The conductivity is a mean over directions, for the perfect lattice as it is at 0 K, whether or not that survives to this temperature.", "The force constants were fitted to the forces in 64 randomly displaced supercells, with Born charges found by perturbation theory with r²SCAN.", "The strongest bonds set the cubic forces' share, which says little of a loosely held atom.", "The carriers' medians are weighted by the heat that each mode carries, and that of the free path needn't be the product of the other two. These medians follow whichever modes still carry the heat, so more scattering can raise them.", "Branches are counted from the lowest at each wavevector.", "The phonons' mesh has 375 wavevectors, and a listed mode's share of the heat is that of all its equivalent wavevectors together. The modes nearest Γ also stand for the longer waves that the mesh misses, so their shares, and those of the lowest frequencies, depend on the mesh.", "Tunnelling between branches is in the conductivity, and is left out of the shares of the heat and of the medians.", "Wavevectors q are in the reciprocal axes of the conventional cell.", "The remaining notes are on the crystal's structure and ground state.", "The gap in r²SCAN+rVV10 is typically 20 to 30% too narrow, by our tests."], "caution": "Some of these results are doubtful; see the notes after them.", "values": {"conductivity_W_per_m_K": 0.74, "conductivity_by_axis_W_per_m_K": {"a": 0.64, "b": 0.64, "c": 0.94}, "isotopically_pure_conductivity_W_per_m_K": 0.74, "conductivity_in_100_nm_grains_W_per_m_K": 0.66, "conductivity_by_axis_within_one_100_nm_grain_W_per_m_K": {"a": 0.58, "b": 0.58, "c": 0.83}, "frequency_below_which_heat_is_carried_in_100_nm_grains_cm-1": {"50%": 39, "90%": 118}, "percent_of_heat_by_the_lowest_three_branches_in_100_nm_grains": 62, "lattice_thermal_diffusivity_mm2_per_s": 0.55, "isochoric_heat_capacity_MJ_per_m3_K": 1.35, "heat_carriers": {"median_free_path_nm": 9.2, "median_speed_km_per_s": 1.9, "median_lifetime_ps": 4.4, "percent_of_heat_capacity_that_carries_half_the_heat": 0.88}, "frequency_below_which_heat_is_carried_cm-1": {"50%": 35, "90%": 107}, "percent_of_heat_by_frequency_cm-1": {"0 to 20": 21, "20 to 40": 35, "40 to 60": 19, "60 to 80": 8, "80 to 100": 4, "100 to 120": 3, "120 to 140": 3, "140 to 160": 3, "over 160": 3}, "percent_of_heat_by_branch": {"1": 20, "2": 23, "3": 24, "4": 3, "5": 3, "6": 1, "7 to 66": 25}, "modes_that_carry_the_most_heat": [{"branch": 3, "at": "q = (1/5, 0, 0)", "equivalent_wavevectors": 6, "frequency_cm-1": 22, "speed_km_per_s": 3.5, "lifetime_ps": 11, "percent_of_heat": 5.3}, {"branch": 3, "at": "q = (0, 0, 1/5)", "equivalent_wavevectors": 2, "frequency_cm-1": 19, "speed_km_per_s": 4.2, "lifetime_ps": 25, "percent_of_heat": 4.1}, {"branch": 2, "at": "q = (1/5, 0, 0)", "equivalent_wavevectors": 6, "frequency_cm-1": 13, "speed_km_per_s": 2.1, "lifetime_ps": 21, "percent_of_heat": 3.5}, {"branch": 3, "at": "q = (1/5, 0, 1/5)", "equivalent_wavevectors": 6, "frequency_cm-1": 29, "speed_km_per_s": 3.6, "lifetime_ps": 7.8, "percent_of_heat": 3.0}, {"branch": 3, "at": "q = (0, 1/5, 1/5)", "equivalent_wavevectors": 6, "frequency_cm-1": 28, "speed_km_per_s": 3.5, "lifetime_ps": 7.1, "percent_of_heat": 2.7}, {"branch": 1, "at": "q = (1/5, 0, 0)", "equivalent_wavevectors": 6, "frequency_cm-1": 12, "speed_km_per_s": 2.0, "lifetime_ps": 16, "percent_of_heat": 2.5}, {"branch": 2, "at": "q = (0, 1/5, 1/5)", "equivalent_wavevectors": 6, "frequency_cm-1": 17, "speed_km_per_s": 2.2, "lifetime_ps": 14, "percent_of_heat": 2.1}, {"branch": 2, "at": "q = (1/5, 0, 1/5)", "equivalent_wavevectors": 6, "frequency_cm-1": 17, "speed_km_per_s": 2.2, "lifetime_ps": 14, "percent_of_heat": 2.0}], "heat_capacity_weighted_anharmonic_linewidth_percent_of_frequency": 5.0, "cubic_forces_at_classical_thermal_displacements_percent_of_harmonic": 27, "four_phonon_percent_of_heat_carrying_phonons_scattering": 10, "tunnelling_percent_of_conductivity": 32}, "structure": {"cell": {"a": 12.593, "c": 14.663}, "sites": [["Ba", "18e", 0.3829, 0, 0.25], ["La", "6a", 0, 0, 0.25], ["In", "6b", 0, 0, 0], ["Se", "36f", 0.0302, 0.1902, 0.3872]], "relaxed_in": "r²SCAN+rVV10", "starting_structure": "a guess, made by putting other elements into another crystal's structure, and relaxing or resizing it with learned potentials"}, "ground_state": {"method": "r²SCAN+rVV10", "program": "dft", "energy_above_hull_meV_per_atom": 0, "magnetic_order": "none"}, "notes_on_the_results": {"notes": ["The conductivity would be 9% higher without four-phonon scattering, and unchanged in the relaxation-time approximation.", "Our own correction for the longest sound waves, which phono3py's mesh samples poorly, gives 9% of the conductivity.", "The grains' walls are taken to scatter every phonon. The conductivity in grains includes 0.24 W/(m K) of tunnelling, which was calculated again with the walls' scattering added to the modes' widths. The values by axis within one grain include tunnelling.", "Tunnelling isn't calculated again for the mean values without four-phonon scattering and with one isotope of each element, but is held at 0.24 W/(m K).", "By the fitted force constants, the lowest optical mode at Γ is 45 cm⁻¹, with 39% of its kinetic energy on Se, 35% on La and 26% on Ba; and the lowest mode of the waves that double the cell, at q = (1/2, 0, 1/2), is 35 cm⁻¹, moving the atoms mostly perpendicular to c, with 41% of its kinetic energy on Se, 36% on Ba and 16% on La. Under 40 cm⁻¹ the fit can be off by tens of cm⁻¹, and can hide a weak instability. A mode can be low because its atoms are heavy, so these shares needn't show which atom is held most loosely.", "At 600 K its phonons are strongly damped. Heat then also shifts their frequencies, which is left out, and can change the value by a third or more.", "A separate calculation of its harmonic spectrum, by frozen waves, found no imaginary mode at its own wavevectors."]}, "run_times": {"this_property": ["Drawing of randomly displaced supercells: 2 s on 4 vCPUs (Intel Xeon).", "r²SCAN+rVV10 single point, 68 runs: from 12 s (88 atoms, 2 k-points) to 3.0 min (110 atoms, 4 k-points) on 16 vCPUs, summing to 44 min.", "r²SCAN DFPT permittivity and Born charges with their ground state (22 atoms, 3×3×3 k-mesh, further k-points of its own for the field's response): 22 s on 16 vCPUs (AMD EPYC).", "phono3py and FourPhonon, phonon Boltzmann transport with three-phonon scattering and randomly sampled four-phonon processes, after a fit of force constants to given forces (22 atoms, 375 three-phonon q-points): 5.0 min on 16 vCPUs (AMD EPYC).", "Together these used 13 vCPU-hours."]}}